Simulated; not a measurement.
{"formula": "Mn3Co5", "space_group": "Cmmm", "property": "optical response and colour of a metal", "method": {"name": "r²SCAN", "program": "dft", "known_error": "In our tests on 21 metals, its reflectance near 633 nm missed the measured one by 4 percentage points in the median, but by 19 to 28 in copper, TiN and AuAl₂, and in an earlier test by 38 in VN."}, "notes": ["The spectrum is that of independent particles, without local fields or spin–orbit coupling. The free electrons' damping isn't calculated, but taken as 0.1 eV. The transitions between bands are smeared by 0.1 eV, and their lifetimes, which would smooth peaks and dips, are left out.", "A reflectance is a flat surface's at normal incidence, and the colour is that of its mirror reflection in daylight. They and ε are means over polarisations. The film is free-standing and has that mean ε, and the sunlight is AM1.5G. The sphere is far smaller than the wavelength, and a value for a range is a mean over photon energy. The dip is the lowest clear local minimum from 390 to 750 nm, and its place is only rough.", "These are the figures of the magnetic order that is given, and can change much with that order. The plasma energy and colour can be far off if the moments are false.", "The lowest plasmon is taken as the first energy at which ε₁ rises through zero with an ε₂ under 2, or under 5 if that zero is sharp. The strongest peak of energy loss can lie far higher. Over 8 eV ε₁ often grazes zero, so the plasmon can be many eV wide, and another zero could have counted. Its energy hasn't been tested against measurement.", "The remaining notes are on the crystal's structure and ground state.", "r²SCAN puts the magnetic metals Cr, Fe and Co too low in energy beside many of their compounds, so one that has been made can seem unstable, most of all where that element is among its competing phases.", "r²SCAN can give a metal moments that are too large, or that the real one lacks, and can choose the wrong order.", "r²SCAN's large moments on Mn made several metals' volumes over 5% too large in our tests."], "caution": "The crystal's structure or ground state is in some doubt; see the notes after the results.", "structure": {"cell": {"a": 5.708, "b": 8.066, "c": 4.032}, "sites": [["Mn", "2a", 0, 0, 0], ["Mn", "4j", 0, 0.2455, 0.5], ["Co", "2b", 0.5, 0, 0], ["Co", "4e", 0.25, 0.25, 0], ["Co", "4h", 0.26, 0, 0.5]], "relaxed_in": "r²SCAN", "starting_structure": "a calculated one from the Alexandria database"}, "values": {"unscreened_plasma_energy_of_free_electrons_eV": 4.14, "least_unscreened_plasma_energy_over_polarisations_eV": 4.06, "polarisation_of_plasmon_and_onset": "none, as they are those of the mean ε", "lowest_plasmon_eV": 9.1, "interband_onset_eV": null, "reflectance_percent": {"450 nm": 50, "550 nm": 50, "633 nm": 62, "650 nm": 63}, "permittivity_at_633_nm": {"ε1": -7.1, "ε2": 21}, "dip_in_reflectance": {"wavelength_nm": 510, "reflectance_percent": 47}, "interband_ε2": {"0.5 eV": 30, "0.75 eV": 41, "1 eV": 42, "1.25 eV": 36, "1.5 eV": 36, "2 eV": 20, "3 eV": 19, "5 eV": 6.9}, "plasmonic_quality_−ε1/ε2_at_633_nm": 0.33, "colour_CIELAB": {"L*": 78, "a*": 8, "b*": 3, "C*": 8}, "sunlight_absorbed_by_an_opaque_piece_percent": 40, "daylight_through_a_10_nm_film_percent": 26, "width_of_hyperbolic_range_eV": 0.0, "absorption_of_a_small_sphere_in_water_um2_per_um3": {"400 to 700 nm": 13, "700 to 1350 nm": 4.0}, "mean_interband_ε2_from_800_to_2500_nm": 38}, "ground_state": {"method": "r²SCAN", "program": "dft", "energy_above_hull_meV_per_atom": 18, "magnetic_order": "ferromagnetic"}, "notes_on_the_results": {"notes": ["The free electrons' plasma energy is 4.14 eV (4.2 along a, 4.2 along b and 4.1 along c). The mean ε₁ first rises through zero at 0.69 eV, but with an ε₂ of 45 that is too damped to count as a plasmon. The lowest zero that is sharp, or has little loss, is the plasmon at 9.10 eV. By axis, the lowest plasmons are: none under 8 eV (a zero at 0.77 eV is too damped) along a, none under 8 eV (a zero at 0.66 eV is too damped) along b and 7.51 eV (a zero at 0.68 eV is too damped) along c.", "Up to 8 eV, the mean ε₂ of the transitions between bands has local peaks of 43 at 0.9 eV and 19 at 3.0 eV. It is already over 1 at 0.3 eV, the lowest energy that is looked at, so no onset is given. A clear window, in which it stays under 1 just above the plasmon, is looked for only where the plasmon lies under 5 eV.", "The absorption of a small sphere of it in water has no strong, clear peak between 0.5 and 5 eV, but rises to 78 μm² per μm³ by 5 eV. The sphere's plasmon needs ε₁ near −3.5 and a small ε₂.", "From 0.99 eV to 1.23 eV, ε₁ is negative for one polarisation and positive for another, and that is the widest of several such stretches. But to count as hyperbolic it has to be larger in size than ε₂ in both, and no such range is 0.05 eV wide. Within that stretch it comes nearest at 1.08 eV, where ε is −1.2 + 39i along a, −3.5 + 41i along b and 7.8 + 40i along c.", "The remaining notes are on the crystal's structure and ground state.", "The crystal's relaxation moved far from the starting structure."]}, "run_times": {"this_property": ["r²SCAN single point with independent-particle optics (8 atoms, 864 k-points, 71 empty bands, spin-polarised): 54 min on 16 vCPUs (AMD EPYC)."]}}